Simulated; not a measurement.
{"series": "Core levels after adsorption of BF3 on hydroxylated (0001) faces of semiconductors", "what_changes": "the compound", "about": "These values are gathered from the members' own records, and the series may have further members that aren't given here. A pair of members is compared in the methods that have both. The methods disagree on it if two put it in opposite orders, each by more than any stated margin, and it's otherwise too close to tell if one is within that margin. Signs are counted likewise. A percentage is null where the mean size is within the margin. Agreement between methods doesn't show that they're right.", "quantities": [{"quantity": "B 1s binding energy from the clean face's vacuum level, in eV", "methods_and_checks": ["Plane-wave PAW DFT in VASP 6.6.1, as the difference of total energies with and without a core hole, corrected on a surface for the hole's periodic images. Each functional takes the same structure, which r²SCAN+rVV10 in our DFT code relaxed, mostly from a learned potential's proposal. Each element's binding energies are tied to one measured line, so the functionals' agreement on their size shows little, and it's their changes between members that test them. The runs have a frozen core, and on our test molecules r²SCAN's 2p shifts of Al, Si, P and S were on average 6 to 7% larger than all-electron PySCF's, by up to 0.6 eV, and some metals' were off by as large a share or more. A small shift whose initial- and final-state parts nearly cancel can be off by a larger one. A member with unlike atoms of an element gives the sort that its note names. Unless the quantity names an element, that atom can be of another element from one member to the next, as the one that binds comes first. Outside metals each face has its own zero, its vacuum level, so a change of binding energy between faces includes that of their potentials, and spectra wouldn't show it as it stands. Members can differ in their site and coverage, and their own records have the known errors."], "members": [{"member": "4H-SiC(0001), with one OH on each top Si atom", "note": "1s of B in BF3, bonded to 3 F, and to O of the surface; its sort is unchecked against measurements", "r²SCAN": 199.4, "HSE06": 199.32, "PBEsol": 199.25}, {"member": "hydroxylated wurtzite ZnO(0001), with 5.6 bridging OH per nm²", "note": "1s of B in BF3, bonded to 3 F, and to O of the surface; its own record has a doubt; its sort is unchecked against measurements", "r²SCAN": 197.23, "HSE06": 197.12, "PBEsol": 197.12}], "agreement": {"margin": 0.1, "all methods": {"on_each_member's_sign": {"agree": 2, "disagree": 0}, "on_each_pair's_order": {"agree": 1, "disagree": 0}}, "HSE06 against r²SCAN": {"on_each_member's_sign": {"agree": 2, "disagree": 0}, "on_each_pair's_order": {"agree": 1, "disagree": 0}, "mean_difference": -0.095, "mean_absolute_difference_as_percent_of_the_mean_size": 0.0, "mean_absolute_difference_in_changes_between_members_as_percent_of_their_mean_size": 1.4}, "PBEsol against r²SCAN": {"on_each_member's_sign": {"agree": 2, "disagree": 0}, "on_each_pair's_order": {"agree": 1, "disagree": 0}, "mean_difference": -0.13, "mean_absolute_difference_as_percent_of_the_mean_size": 0.1, "mean_absolute_difference_in_changes_between_members_as_percent_of_their_mean_size": 1.8}}}, {"quantity": "shift from free BF3's B bonded to 3 F, in eV", "methods_and_checks": ["Plane-wave PAW DFT in VASP 6.6.1, as the difference of total energies with and without a core hole, corrected on a surface for the hole's periodic images. Each functional takes the same structure, which r²SCAN+rVV10 in our DFT code relaxed, mostly from a learned potential's proposal. Each element's binding energies are tied to one measured line, so the functionals' agreement on their size shows little, and it's their changes between members that test them. The runs have a frozen core, and on our test molecules r²SCAN's 2p shifts of Al, Si, P and S were on average 6 to 7% larger than all-electron PySCF's, by up to 0.6 eV, and some metals' were off by as large a share or more. A small shift whose initial- and final-state parts nearly cancel can be off by a larger one. A member with unlike atoms of an element gives the sort that its note names. Unless the quantity names an element, that atom can be of another element from one member to the next, as the one that binds comes first. Outside metals each face has its own zero, its vacuum level, so a change of binding energy between faces includes that of their potentials, and spectra wouldn't show it as it stands. Members can differ in their site and coverage, and their own records have the known errors."], "members": [{"member": "4H-SiC(0001), with one OH on each top Si atom", "note": "1s of B in BF3, bonded to 3 F, and to O of the surface; counted from free BF3's B bonded to 3 F; its sort is unchecked against measurements", "r²SCAN": -3.51, "HSE06": -3.54, "PBEsol": -3.49}, {"member": "hydroxylated wurtzite ZnO(0001), with 5.6 bridging OH per nm²", "note": "1s of B in BF3, bonded to 3 F, and to O of the surface; counted from free BF3's B bonded to 3 F; its own record has a doubt; its sort is unchecked against measurements", "r²SCAN": -5.68, "HSE06": -5.74, "PBEsol": -5.63}], "agreement": {"margin": 0.1, "all methods": {"on_each_member's_sign": {"agree": 2, "disagree": 0}, "on_each_pair's_order": {"agree": 1, "disagree": 0}}, "HSE06 against r²SCAN": {"on_each_member's_sign": {"agree": 2, "disagree": 0}, "on_each_pair's_order": {"agree": 1, "disagree": 0}, "mean_difference": -0.045, "mean_absolute_difference_as_percent_of_the_mean_size": 1.0, "mean_absolute_difference_in_changes_between_members_as_percent_of_their_mean_size": 1.4}, "PBEsol against r²SCAN": {"on_each_member's_sign": {"agree": 2, "disagree": 0}, "on_each_pair's_order": {"agree": 1, "disagree": 0}, "mean_difference": 0.035, "mean_absolute_difference_as_percent_of_the_mean_size": 0.8, "mean_absolute_difference_in_changes_between_members_as_percent_of_their_mean_size": 1.4}}}, {"quantity": "F 1s binding energy from the clean face's vacuum level, in eV", "methods_and_checks": ["Plane-wave PAW DFT in VASP 6.6.1, as the difference of total energies with and without a core hole, corrected on a surface for the hole's periodic images. Each functional takes the same structure, which r²SCAN+rVV10 in our DFT code relaxed, mostly from a learned potential's proposal. Each element's binding energies are tied to one measured line, so the functionals' agreement on their size shows little, and it's their changes between members that test them. The runs have a frozen core, and on our test molecules r²SCAN's 2p shifts of Al, Si, P and S were on average 6 to 7% larger than all-electron PySCF's, by up to 0.6 eV, and some metals' were off by as large a share or more. A small shift whose initial- and final-state parts nearly cancel can be off by a larger one. A member with unlike atoms of an element gives the sort that its note names. Unless the quantity names an element, that atom can be of another element from one member to the next, as the one that binds comes first. Outside metals each face has its own zero, its vacuum level, so a change of binding energy between faces includes that of their potentials, and spectra wouldn't show it as it stands. Members can differ in their site and coverage, and their own records have the known errors."], "members": [{"member": "4H-SiC(0001), with one OH on each top Si atom", "note": "1s of F in BF3, bonded to B; the mean of 1 at 691.00 and 2 at 691.16 in r²SCAN; its sort is unchecked against measurements", "r²SCAN": 691.1, "HSE06": 691.06, "PBEsol": 691.08}, {"member": "hydroxylated wurtzite ZnO(0001), with 5.6 bridging OH per nm²", "note": "1s of F in BF3, bonded to B, and to Zn of the surface; its own record has a doubt; its sort is unchecked against measurements", "r²SCAN": 689.34, "HSE06": 689.28, "PBEsol": 689.28}], "agreement": {"margin": 0.1, "all methods": {"on_each_member's_sign": {"agree": 2, "disagree": 0}, "on_each_pair's_order": {"agree": 1, "disagree": 0}}, "HSE06 against r²SCAN": {"on_each_member's_sign": {"agree": 2, "disagree": 0}, "on_each_pair's_order": {"agree": 1, "disagree": 0}, "mean_difference": -0.05, "mean_absolute_difference_as_percent_of_the_mean_size": 0.0, "mean_absolute_difference_in_changes_between_members_as_percent_of_their_mean_size": 1.1}, "PBEsol against r²SCAN": {"on_each_member's_sign": {"agree": 2, "disagree": 0}, "on_each_pair's_order": {"agree": 1, "disagree": 0}, "mean_difference": -0.04, "mean_absolute_difference_as_percent_of_the_mean_size": 0.0, "mean_absolute_difference_in_changes_between_members_as_percent_of_their_mean_size": 2.3}}}, {"quantity": "shift from free BF3's F bonded to B, in eV", "methods_and_checks": ["Plane-wave PAW DFT in VASP 6.6.1, as the difference of total energies with and without a core hole, corrected on a surface for the hole's periodic images. Each functional takes the same structure, which r²SCAN+rVV10 in our DFT code relaxed, mostly from a learned potential's proposal. Each element's binding energies are tied to one measured line, so the functionals' agreement on their size shows little, and it's their changes between members that test them. The runs have a frozen core, and on our test molecules r²SCAN's 2p shifts of Al, Si, P and S were on average 6 to 7% larger than all-electron PySCF's, by up to 0.6 eV, and some metals' were off by as large a share or more. A small shift whose initial- and final-state parts nearly cancel can be off by a larger one. A member with unlike atoms of an element gives the sort that its note names. Unless the quantity names an element, that atom can be of another element from one member to the next, as the one that binds comes first. Outside metals each face has its own zero, its vacuum level, so a change of binding energy between faces includes that of their potentials, and spectra wouldn't show it as it stands. Members can differ in their site and coverage, and their own records have the known errors."], "members": [{"member": "4H-SiC(0001), with one OH on each top Si atom", "note": "1s of F in BF3, bonded to B; the mean of 1 at -3.81 and 2 at -3.65 in r²SCAN; counted from free BF3's F bonded to B; its sort is unchecked against measurements", "r²SCAN": -3.7, "HSE06": -3.75, "PBEsol": -3.71}, {"member": "hydroxylated wurtzite ZnO(0001), with 5.6 bridging OH per nm²", "note": "1s of F in BF3, bonded to B, and to Zn of the surface; counted from free BF3's F bonded to B; its own record has a doubt; its sort is unchecked against measurements", "r²SCAN": -5.47, "HSE06": -5.53, "PBEsol": -5.5}], "agreement": {"margin": 0.1, "all methods": {"on_each_member's_sign": {"agree": 2, "disagree": 0}, "on_each_pair's_order": {"agree": 1, "disagree": 0}}, "HSE06 against r²SCAN": {"on_each_member's_sign": {"agree": 2, "disagree": 0}, "on_each_pair's_order": {"agree": 1, "disagree": 0}, "mean_difference": -0.055, "mean_absolute_difference_as_percent_of_the_mean_size": 1.2, "mean_absolute_difference_in_changes_between_members_as_percent_of_their_mean_size": 0.6}, "PBEsol against r²SCAN": {"on_each_member's_sign": {"agree": 2, "disagree": 0}, "on_each_pair's_order": {"agree": 1, "disagree": 0}, "mean_difference": -0.02, "mean_absolute_difference_as_percent_of_the_mean_size": 0.4, "mean_absolute_difference_in_changes_between_members_as_percent_of_their_mean_size": 1.1}}}]}